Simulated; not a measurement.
{"formula": "CaAs2", "space_group": "Cmcm", "property": "band gap", "method": {"name": "HSE06, without phonons or spin–orbit coupling", "program": "dft", "known_error": "In our tests HSE06 closed several narrow gaps, of up to 0.3 eV, and an optical one of 0.75 eV. A zero can also be false where the real crystal has a lower symmetry."}, "caution": "The crystal's structure or ground state is in some doubt; see the notes after the results.", "values": {"band_gap_eV": 0.0}, "structure": {"cell": {"a": 4.211, "b": 16.757, "c": 3.814}, "sites": [["Ca", "4c", 0, 0.1126, 0.25], ["As", "4c", 0, 0.4507, 0.25], ["As", "4c", 0, 0.7445, 0.25]], "relaxed_in": "r²SCAN", "starting_structure": "a guess, made by putting other elements into another crystal's structure, and relaxing or resizing it with learned potentials"}, "ground_state": {"method": "r²SCAN", "program": "dft", "energy_above_hull_meV_per_atom": 81, "band_gap_eV": 0.0, "magnetic_order": "none"}, "notes_on_the_results": {"notes": ["The remaining notes are on the crystal's structure and ground state.", "Another structure of this formula, one built by analogy with a form of CaSb₂, in space group P2_1/m, lies 59 meV per atom below the crystal."]}, "run_times": {"this_property": ["HSE06 single point with band energies (6 atoms, 140 k-points, bands at 12 k-points): 32 s on 16 vCPUs (Intel Xeon)."]}}